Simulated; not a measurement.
{"formula": "FrUSe2", "space_group": "P6_3/mmc", "property": "magnetic ground state among collinear orders", "method": {"name": "r²SCAN+rVV10", "program": "dft", "known_error": "On compounds of Ce, Yb and the actinides in our tests, it told rightly whether a magnet has a net moment or is an antiferromagnet in 29 of 41, and gave moments to 30 of 43 that have no magnetic order."}, "notes": ["The moments are spins alone, and a site's is that within a sphere whose radius is about 0.4 of its atom's shortest bond.", "The values with spin–orbit coupling rest on a further run, with no atom moved and the spins started along c. All the others leave it out. A small change in an actinide's spin doesn't show that the coupling matters little.", "The polarisation is averaged over about 0.1 eV.", "Nearly all the compounds of Fr from which the hull is built are copies of like elements' compounds, so a missing competing phase is likelier than usual.", "A partly filled 5f shell has several states in r²SCAN, and a calculation can end in one that is up to 0.1 eV per atom above the lowest, with another gap and another ranking of the magnetic orders. In our tests, r²SCAN's volumes for metals with moments on uranium ran from 4% too small to 7% too large.", "The moments on uranium are the spins alone, without the orbital moment, which opposes the spin and is usually as large or larger. The real moments on uranium, and their order, may be quite different, and in many such metals they vanish.", "r²SCAN+rVV10 can give a metal moments that are too large, or that the real one lacks, and can choose the wrong order."], "caution": "Some of these results are doubtful; see the notes after them.", "values": {"magnetic_order": "ferromagnetic", "kind_of_order_is_decided_in_this_method": false, "net_moment_μB_per_formula_unit": 3.0, "magnetisation_T": 0.25, "site_moments_μB": {"U": 2.66, "Se": -0.04}, "spin_polarisation_at_fermi_level_percent": 100, "whole_band_gap_of_the_insulating_spin_eV": 2.78, "with_spin_orbit": {"sizes_of_spin_moments_μB": {"U": 2.51}, "net_spin_moment_μB_per_formula_unit": 2.89}, "without_it_on_the_same_k_points": {"sizes_of_spin_moments_μB": {"U": 2.67}, "net_spin_moment_μB_per_formula_unit": 3.0}, "list_of_orders": null}, "structure": {"cell": {"a": 4.313, "c": 17.114}, "sites": [["Fr", "2c", "1/3", "2/3", 0.25], ["U", "2a", 0, 0, 0], ["Se", "4f", "1/3", "2/3", 0.5944]], "relaxed_in": "r²SCAN+rVV10", "starting_structure": "a guess, made by putting other elements into another crystal's structure, with its cell estimated from like compounds, by learned potentials and a fit to DFT's volumes"}, "ground_state": {"method": "r²SCAN+rVV10", "program": "dft", "energy_above_hull_meV_per_atom": 0}, "notes_on_the_results": {"notes": ["The magnetic order is undecided, since the states that were compared may fill their orbitals differently. The values are for the one that ends lowest.", "This is the lowest state found from eight collinear starts. With the two compared states relaxed and with the full k-points, the best other state (spins opposed in none of the pairs at 4.33 Å and all at 8.52 Å) lies 8.6 meV per U higher.", "The rougher runs and the final ones disagree, so the differences from parallel spins in the rougher runs aren't couplings of the spins, and the order is in doubt.", "Two rougher runs on one structure, from the same starting spins, ended 41 meV per atom apart, probably in different states of the electrons, so the differences between the crystal's magnetic orders are in doubt.", "It is a half-metal, with its gap in the minority spin. DFT can miss strong correlation in the 5f bands of uranium, so the real states at the Fermi level may be quite different.", "The ground state's bands, in r²SCAN+rVV10, touch or overlap only slightly, and that functional can close a real gap.", "Spin–orbit coupling takes the ground state's density of states at the Fermi level from 0.10 to 0.13 per eV per atom."]}}